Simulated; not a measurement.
{"formula": "CaRh4Zn8", "space_group": "I4/mmm", "property": "relaxed structure and formation energy", "method": {"name": "r²SCAN", "program": "dft", "known_error": "On alloys and other crystals with few anions or none in our tests, it missed measured formation enthalpies by 0.05 eV per atom and volumes by 1.5% on average. Its competing phases and elements may have used any of our builds. Put on one zero, their energies agreed within 0.13 meV per atom in nine of ten, but about one magnetic run in fifty ended in another state."}, "notes": ["A learned potential took the relaxation's first steps, and DFT finished it. No distortion of lower symmetry was looked for, except any that an order of spins or orbitals brings, so the crystal may be unstable against one.", "The hull is built from a list of measured and predicted phases of these elements, in the same method. Most of those were relaxed by a learned potential and then loosely by DFT, which in a few left the potential's cell as it was.", "In our tests the cohesive energies of 22 transition metals missed by 0.4 eV per atom on average, and a compound carries its elements' errors in proportion.", "The states at the Fermi level are averaged over about 0.1 eV.", "A label such as Zn1 counts that element's sites, in the structure's order.", "The formation energy is relative to fcc Ca, fcc Rh and hcp Zn.", "Our list of phases has no other structure of this formula, so none was compared."], "values": {"formation_energy_eV_per_atom": -0.433, "energy_above_hull_meV_per_atom": 37, "cohesive_energy_eV_per_atom": 3.17, "band_gap_eV": 0.0, "states_at_fermi_level_per_eV_per_atom": 0.32, "unenhanced_sommerfeld_coefficient_mJ_per_K2_per_mol_of_atoms": 0.76, "density_g_per_cm3": 8.06, "volume_Å3_per_atom": 15.45, "magnetic_order": "none", "dimensions_of_bonding": 3, "is_polar": false, "nearest_neighbours_Å": {"Rh–Zn": 2.54, "Ca–Zn": 2.81}, "neighbours": {"Ca": "12 Zn (4 at 2.81 and 8 at 3.41 Å) and 8 Rh at 3.30 Å", "Rh": "8 Zn (4 at 2.54 and 4 at 2.63 Å), 2 Rh at 2.80 Å and 2 Ca at 3.30 Å [distorted icosahedron]", "Zn1": "4 Rh at 2.63 Å, 5 Zn (2 at 2.69, 1 at 2.84 and 2 at 2.93 Å) and 1 Ca at 2.81 Å", "Zn2": "4 Rh at 2.54 Å, 6 Zn (2 at 2.69, 2 at 2.75 and 2 at 2.93 Å) and 2 Ca at 3.41 Å"}, "lowest_mixture_of_other_formulas": [{"formula": "Rh2Zn5", "space_group": "Pbam", "share_of_atoms": 0.538, "formation_energy_eV_per_atom": -0.411, "structure_is_by_analogy": true}, {"formula": "CaRh2Zn3", "space_group": "P6/mmm", "share_of_atoms": 0.462, "formation_energy_eV_per_atom": -0.538, "structure_is_by_analogy": true}], "energy_above_that_mixture_meV_per_atom": 37}, "structure": {"cell": {"a": 8.466, "c": 5.605}, "sites": [["Ca", "2a", 0, 0, 0], ["Rh", "8f", 0.25, 0.25, 0.25], ["Zn", "8i", 0.3323, 0, 0], ["Zn", "8j", 0.2702, 0.5, 0]], "relaxed_in": "r²SCAN", "before_relaxation": {"source": "a calculated one from the Alexandria database", "space_group": "I4/mmm", "cell": {"a": 8.585, "c": 5.649}, "sites": [["Ca", "2a", 0, 0, 0], ["Rh", "8f", 0.25, 0.25, 0.25], ["Zn", "8i", 0.3323, 0, 0], ["Zn", "8j", 0.2715, 0.5, 0]]}}, "notes_on_the_results": {"notes": ["The relaxed crystal is itself among the listed phases, one from Alexandria.", "No lower state came from starting with parallel spins."]}, "run_times": {"relaxation_and_ground_state": ["The learned potential PET-MAD, first guess at the structure, which DFT may not use (13 atoms): 17 s on 4 vCPUs (AMD EPYC).", "r²SCAN single point, 5 runs (13 atoms): from 11 s (45 k-points, spin-polarised) to 28 s (500 k-points) on 4 vCPUs, summing to 98 s.", "r²SCAN relaxation (13 atoms, 256 k-points, 5 steps): 10 s on 16 vCPUs (AMD EPYC).", "r²SCAN single point with band energies (13 atoms, 256 k-points, bands at 139 k-points): 13 s on 16 vCPUs (AMD EPYC).", "Together these used 14 vCPU-minutes."]}}